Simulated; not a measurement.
{"formula": "Ga2O3", "space_group": "C2/m", "property": "the elastic constants, and the bulk, shear and Young's moduli", "method": {"name": "small strains, starting from the crystal as relaxed in revPBE+D3", "program": "our DFT code", "run_in": "revPBE+D3", "as_run": ["Our DFT code strained the relaxed crystal, in revPBE+D3."], "in_general": "The cell is strained slightly along each independent direction, its atoms are relaxed, and the elastic constants are read from the stresses, in the ground state's own method and magnetic order. The moduli are Hill's means for a dense polycrystal at 0 K. They say how a perfect crystal gives at first, and nothing of when it yields or breaks. Our DFT code, VASP or ABINIT gives the forces and stresses, and our own scripts fit the constants to them. Outside our DFT code they also relax the atoms, and they correct VASP's stress for its cutoff."}, "notes": ["Our DFT code strained the relaxed crystal, in revPBE+D3."], "structure": {"cell": {"a": 12.353, "b": 3.068, "c": 5.855, "beta": 103.68}, "sites": [["Ga", "4i", 0.0907, 0, 0.2955], ["Ga", "4i", 0.3409, 0, 0.1865], ["O", "4i", 0.1667, 0, 0.6088], ["O", "4i", 0.1729, 0, 0.0622], ["O", "4i", 0.4963, 0, 0.7549]], "relaxed_in": "revPBE+D3", "starting_structure": "a measured one from the Crystallography Open Database"}, "values": {"bulk_modulus_in_GPa": 160, "shear_modulus_in_GPa": 70, "Young's_modulus_in_GPa": 184}, "notes_on_the_results": {"notes": ["Elastic constants in GPa (atoms relaxed under strains of about 1%, x along a and y in the plane of a and b): C₁₁ = 213, C₁₂ = 110, C₁₃ = 121, C₂₂ = 316, C₂₃ = 71.1, C₃₃ = 312, C₄₄ = 49.0, C₅₅ = 64.9, C₆₆ = 89.8, C₁₅ = −18.8, C₂₅ = 11.2, C₃₅ = 8.2, C₄₆ = 17.9.", "A polycrystal, by Hill's mean: bulk modulus 160 GPa, shear modulus 70.4 GPa, Young's modulus 184 GPa, Poisson's ratio 0.31."]}, "run_times": {"this_calculation": ["Our DFT code, revPBE+D3 relaxation in a fixed cell for the elastic constants, 5 runs (10 atoms, 200 k-points): from 8 s (1 step) to 79 s (6 steps) on 4 vCPUs (Intel Xeon), summing to 5.4 min.", "Our DFT code, revPBE+D3 relaxation in a fixed cell for the elastic constants, 4 runs (10 atoms, 200 k-points, 5 steps): 8 to 11 s each on 16 vCPUs (AMD EPYC), summing to 39 s.", "Together these used 32 vCPU-minutes."]}}